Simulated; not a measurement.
{"formula": "Mg2ZnMoN4", "space_group": "I-42m", "property": "second-order optical susceptibility", "method": {"name": "r²SCAN perturbation theory to third order, for the electrons at low frequency with the ions held", "program": "The DFT code, with our own scripts for the figures over directions", "known_error": "In our tests on 17 crystals with gaps over 1.5 eV in r²SCAN, a main entry was typically 15% from the one measured with infrared light and at worst 3 times it, in NaNO₂, and small entries were far rougher."}, "notes": ["The response has local fields but no excitons, and keeps r²SCAN's own gap, which is about 2.0 eV on its k-mesh, though a mesh can miss the band edges.", "d is half of χ⁽²⁾, in Voigt's notation with x, y and z along a, b and c. Symmetry, and Kleinman's at low frequency, gives the entries that aren't listed, and all change sign in the inverted crystal.", "A powder's d is Kurtz and Perry's root mean square over orientations, which ignores phase matching. The largest d is a size, without its sign.", "A direction in square brackets is a lattice vector's.", "The remaining notes are on the crystal's structure and ground state.", "The gap in r²SCAN is typically 20 to 30% too narrow, by our tests."], "structure": {"cell": {"a": 4.641, "c": 9.326}, "sites": [["Mg", "4d", 0, 0.5, 0.25], ["Zn", "2a", 0, 0, 0], ["Mo", "2b", 0, 0, 0.5], ["N", "8i", 0.2316, 0.2316, 0.3846]], "relaxed_in": "r²SCAN", "starting_structure": "a calculated one from the Alexandria database"}, "values": {"powder_d_pm_per_V": 9.66, "largest_d_with_pump_and_harmonic_polarised_alike_pm_per_V": 13.2, "light_polarised_for_that_d": "along [221]", "d_pm_per_V": {"d14": -11.4}, "refractive_indices_for_light_polarised": {"across c": 2.451, "along c": 2.218}, "miller_ratio_pm_per_V": 0.096}, "ground_state": {"method": "r²SCAN", "program": "dft", "energy_above_hull_meV_per_atom": 34, "magnetic_order": "none"}, "notes_on_the_results": {"notes": ["Miller's ratio is the powder's d over the cube of the mean linear susceptibility. The run bounds its own numerical error at 0.01 pm/V in an entry of d."]}, "run_times": {"this_property": ["r²SCAN DFPT Raman tensors and χ⁽²⁾ with their ground state (8 atoms, 5×5×5 k-mesh, further k-points of its own for the field's response): 40 s on 16 vCPUs (Intel Xeon)."]}}